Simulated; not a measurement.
{"formula": "CsVO(PO4)", "space_group": "P2_12_12_1", "property": "magnetic ordering temperature, exchange couplings and magnons", "method": {"name": "r²SCAN+U (U = 1 eV on V) fit to collinear orders' energies, with a classical Monte Carlo", "program": "The DFT code and UppASD 6.0.2", "known_error": "On oxides and fluorides with a U it was mostly too low, and came within a quarter of the measured ordering temperature for 7 of 9 in our first test but only 1 of 11 in a second, where it gave 0.1 to 2 times the measured one, and it was far too high for a ferromagnetic iodide."}, "notes": ["These values belong to the calculated collinear order, which may well not be the real one, and another order would have others.", "The couplings are from the energies of collinear orders, with the relaxed crystal held. 15 runs were made, in cells of up to 64 atoms. The k-meshes have 12 to 27 points.", "The model leaves out anisotropy, which can hold a collinear order against a small gain.", "The Curie–Weiss temperature is much rougher than an ordering temperature, and can have the wrong sign where couplings compete.", "A coupling's neighbours are the number of such pairs that an atom of its first site has, on average.", "With the same couplings, quantum spins S would have mean-field and Curie–Weiss temperatures (S + 1)/S times as large as these classical ones.", "With a U the couplings and magnons may still be too strong. Classical spins order too low, which can hide that in the temperature.", "The remaining notes are on the crystal's structure and ground state.", "r²SCAN+U can choose the wrong magnetic order, or give one to a crystal that really has none.", "A U can give moments to a compound with one d electron that really has none, as it does the metal SrVO₃, and VO₂, whose ions really pair."], "caution": "Some of these results are doubtful; see the notes after them.", "structure": {"cell": {"a": 7.391, "b": 7.702, "c": 9.758}, "sites": [["Cs", "4a", 0.1311, 0.1357, 0.336], ["V", "4a", 0.1113, 0.5691, 0.5399], ["P", "4a", 0.1579, 0.3647, 0.8446], ["O", "4a", 0.0129, 0.7529, 0.6586], ["O", "4a", 0.0507, 0.9588, 0.0257], ["O", "4a", 0.1557, 0.5062, 0.9587], ["O", "4a", 0.1739, 0.7409, 0.3934], ["O", "4a", 0.1922, 0.4442, 0.7041]], "relaxed_in": "r²SCAN+U (U = 1 eV on V)", "starting_structure": "a measured one from the Crystallography Open Database"}, "values": {"curie_temperature_K": null, "mean_field_temperature_K": null, "curie_weiss_temperature_K": 1.7, "model_keeps_the_order": false, "magnon_bandwidth_meV": null, "mean_spins_with_what_they_induce_μB": {"V": 1.0}, "chief_couplings": [{"pair": "V–V", "distance_Å": 4.69, "neighbours": 2, "J_meV": -0.02}, {"pair": "V–V", "distance_Å": 5.4, "neighbours": 2, "J_meV": 0.23}, {"pair": "V–V", "distance_Å": 5.86, "neighbours": 2, "J_meV": -0.01}, {"pair": "V–V", "distance_Å": 6.2, "neighbours": 2, "J_meV": 0.01}]}, "ground_state": {"method": "r²SCAN+U", "program": "dft", "energy_above_hull_meV_per_atom": 0, "magnetic_order": "ferromagnetic", "kind_of_order_is_decided_in_this_method": false}, "notes_on_the_results": {"notes": ["They are fitted to E = −Σ J e·e over pairs of unit vectors, so a positive J favours parallel spins. There are 7 couplings, out to 7.4 Å, which take in those of longer bonds. Of the couplings, 3 are too small to tell from none, and taken as none. The fit misses the energies by 0.00 meV per spin, where those energies span 0.49 meV per spin.", "All of one atom's couplings add up to: V +0.43 meV.", "Cooled in UppASD, the model ends in another collinear order, 0.04 meV per spin below this order. That gain is 15.1% of the cooled state's energy. In that state the V–V pairs at 4.69 Å that are parallel in this order have a mean cosine of −1.00, and the V–V pairs at 5.86 Å that are parallel in this order have a mean cosine of −1.00.", "In a classical Monte Carlo (UppASD) the cooled state orders at 0.69 K, against 2.0 K in mean field. Since that state isn't the collinear order that was calculated, neither of its temperatures is given as a value.", "The remaining notes are on the crystal's structure and ground state.", "The magnetic order is undecided, since the lowest states are too close to rank with confidence.", "The gap depends on the order: in r²SCAN+U and on the same k-points, another state, with opposed spins and no net moment, has a gap that is 0.07 eV wider."]}, "run_times": {"this_property": ["r²SCAN+U single point, 15 runs (spin-polarised): from 20 s (32 atoms, 3×3×3 k-mesh) to 47 s (64 atoms, 12 k-points) on 16 vCPUs (AMD EPYC), summing to 9.1 min.", "UppASD, classical Heisenberg Monte Carlo temperature scan with the model's ground state (4 spins and 16 couplings per cell, supercells of some thousands of spins): 35 s on 16 vCPUs (AMD EPYC).", "Together these used 2.6 vCPU-hours."]}}